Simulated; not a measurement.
{"formula": "Na2Tl2P2Se6", "space_group": "C2/m", "property": "orbital make-up of the electronic states", "method": {"name": "r²SCAN+rVV10, with Löwdin's projections of the states", "program": "our DFT code", "known_error": "In our tests on 61 crystals, our DFT code and VASP agreed within 0.05 eV on a centre and 1 point on a share nine times in ten, but another choice of orbitals often changes a share by 10 to 60% of itself, and typically moves a centre by 0.1 eV, or by 0.3 for an early metal's d and 0.7 for a metal's p."}, "notes": ["Our DFT code projects the states on free atoms' orbitals, made orthogonal by Löwdin's method, and our own script averages over energy, so counts and shares are approximate.", "A shell's centre is the mean energy of the middle 80% of its filled states, over all its element's atoms, and its marks are the means around their 10% and 90% points. Its count includes its share of the bonds, so a formally empty shell has one too.", "Energies are from the valence-band top, and states are counted down to −17 eV. A shell may have gaps between its marks, so its centre is a mean and needn't be a level. Weight in a distant band can pull a mark far out, and the centre too.", "The shares of the highest filled and the lowest empty state are means over any states that are degenerate with them. Those within 0.3 eV can differ, since a flatter band nearby can outweigh that state.", "The rest of the states lies in shells that aren't named, such as most elements' outer s, or in no orbital, as between the atoms. Most metals' empty p shells aren't projected on, so their neighbours' counts and shares take in part of that weight.", "These states are calculated without spin–orbit coupling, which would split Se 4p and Tl 6p.", "The remaining notes are on the crystal's structure and ground state.", "The gap in r²SCAN+rVV10 is typically 20 to 30% too narrow, by our tests."], "structure": {"cell": {"a": 11.962, "b": 7.283, "c": 7.827, "beta": 93.78}, "sites": [["Na", "4g", 0, 0.2366, 0], ["Tl", "4i", 0.3481, 0, 0.3311], ["P", "4i", 0.0221, 0, 0.3622], ["Se", "4i", 0.1358, 0, 0.7942], ["Se", "8j", 0.1218, 0.2491, 0.3279]], "relaxed_in": "r²SCAN+rVV10", "starting_structure": "a calculated one from the Alexandria database"}, "values": {"filled_shells": {"Tl 6s": {"electrons_per_atom": 1.9, "centre_eV": -4.41, "lower_mark_eV": -5.7, "upper_mark_eV": -1.0}, "Tl 6p": {"electrons_per_atom": 1.0, "centre_eV": null, "lower_mark_eV": null, "upper_mark_eV": -0.9}, "P 3p": {"electrons_per_atom": 3.0, "centre_eV": null, "lower_mark_eV": null, "upper_mark_eV": -3.0}, "Se 4p": {"electrons_per_atom": 4.5, "centre_eV": -2.07, "lower_mark_eV": -5.6, "upper_mark_eV": -0.5}}, "shares_within_0.3_eV_of_the_valence_band_top_percent": {"Se 4p": 97, "Tl 6p": 1, "the rest": 2}, "shares_within_0.3_eV_of_the_conduction_band_bottom_percent": {"Se 4p": 35, "Tl 6p": 24, "P 3p": 4, "Tl 6s": 1, "the rest": 36}, "shares_of_the_highest_filled_state_percent": {"Se 4p": 99, "the rest": 1}, "shares_of_the_lowest_empty_state_percent": {"Se 4p": 34, "Tl 6p": 27, "P 3p": 1, "the rest": 38}}, "ground_state": {"method": "r²SCAN+rVV10", "program": "our DFT code", "energy_above_hull_meV_per_atom": 69, "magnetic_order": "none"}, "notes_on_the_results": {"notes": ["Part of Tl 6p lies far down, among the s bands, which pull its lower mark down to −12.9 eV, and can pull its centre too, which comes out at −3.34 eV, so neither is given as a value.", "Part of P 3p lies far down, among the s bands, which pull its lower mark down to −12.8 eV, and can pull its centre too, which comes out at −6.39 eV, so neither is given as a value."]}, "run_times": {"this_property": ["Our DFT code, r²SCAN+rVV10 single point with density of states (12 atoms, 4×4×4 k-mesh, 567-point k-mesh for the density of states): 39 s on 16 vCPUs (Intel Xeon)."]}}